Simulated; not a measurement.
{"formula": "Li5SbS", "space_group": "P4/mmm", "property": "Mössbauer parameters", "of": {"nucleus": "121Sb"}, "method": {"name": "r²SCAN", "program": "dft", "known_error": "In our tests its isomer shifts missed 16 measured ones by 0.5 mm/s on average, and its quadrupole couplings missed 83 measured ones of various elements, three of them Sb's, by 10% in the median."}, "notes": ["The parameters are for atoms at rest. Velocities are for the γ ray of 37.13 keV. The coupling is eQVzz, for the ground level's tabulated quadrupole moment Q of −543 mb (Stone, IAEA, INDC(NDS)-0833, 2021).", "The isomer shift is against InSb, from the density at the nucleus by a straight line that is fitted to the measured shifts of 16 sites. In our tests that line put InSb itself at +0.47 mm/s, and not at zero. How well it ranks similar crystals hasn't been tested.", "Spin–orbit coupling is left out, which can move the gradients at and beside Sb. In our tests it moved some heavy elements' by next to nothing, and Bi's in Bi₂Se₃ by over half."], "caution": "The crystal's structure or ground state is in some doubt; see the notes after the results.", "values": {"sites": {"Sb": {"isomer_shift_mm_per_s": 2.1, "quadrupole_coupling_mm_per_s": -0.6, "Vzz_1e21_V_per_m2": 1.37, "asymmetry": 0, "Vzz_axis": "along c"}}}, "structure": {"cell": {"a": 4.297, "c": 6.372}, "sites": [["Li", "1a", 0, 0, 0], ["Li", "4i", 0, 0.5, 0.2861], ["Sb", "1c", 0.5, 0.5, 0], ["S", "1b", 0, 0, 0.5]], "relaxed_in": "r²SCAN", "starting_structure": "a calculated one from the Materials Project"}, "ground_state": {"method": "r²SCAN", "program": "dft", "energy_above_hull_meV_per_atom": 56, "magnetic_order": "none"}, "notes_on_the_results": {"notes": ["By Löwdin's projections, Sb's valence shell holds 1.63 s and 4.97 p electrons, of which the p orbital along the axis of Vzz holds 1.65 electrons, and the two across it 1.66 each on average. These counts move charge from anions to cations, so they compare only between sites with like neighbours, and to about 0.03 electron. In our tests an imbalance of under 0.2 electron followed the gradient poorly. In a few test crystals an s electron was worth about −19 mm/s of shift, and a p electron +1.", "The remaining notes are on the crystal's structure and ground state.", "Without spin–orbit coupling, a narrow gap in r²SCAN of a compound of Sb, Te, Hg or Tl can be too wide as well as too narrow."]}, "run_times": {"this_property": ["r²SCAN single point with electric field gradients (7 atoms, 288 k-points): 8 s on 4 vCPUs (Intel Xeon).", "r²SCAN single point (7 atoms, 288 k-points): 8 s on 4 vCPUs (Intel Xeon).", "Together these used 64 vCPU-seconds."]}}